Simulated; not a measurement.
{"formula": "YRuIn3", "space_group": "Pm-3m", "property": "optical response and colour of a metal", "method": {"name": "r²SCAN", "program": "dft", "known_error": "In our tests on 21 metals, its reflectance near 633 nm missed the measured one by 4 percentage points in the median, but by 19 to 28 in copper, TiN and AuAl₂, and in an earlier test by 38 in VN."}, "notes": ["The spectrum is that of independent particles, without local fields or spin–orbit coupling. The free electrons' damping isn't calculated, but taken as 0.1 eV. The transitions between bands are smeared by 0.1 eV, and their lifetimes, which would smooth peaks and dips, are left out.", "A reflectance is a flat surface's at normal incidence, and the colour is that of its mirror reflection in daylight. They and ε are means over polarisations. The film is free-standing and has that mean ε, and the sunlight is AM1.5G. The sphere is far smaller than the wavelength, and a value for a range is a mean over photon energy. The dip is the lowest clear local minimum from 390 to 750 nm, and its place is only rough.", "The lowest plasmon is taken as the first energy at which ε₁ rises through zero with an ε₂ under 2, or under 5 if that zero is sharp. The strongest peak of energy loss can lie far higher. Over 8 eV ε₁ often grazes zero, so the plasmon can be many eV wide, and another zero could have counted. Its energy hasn't been tested against measurement."], "values": {"unscreened_plasma_energy_of_free_electrons_eV": 3.23, "lowest_plasmon_eV": 13.75, "interband_onset_eV": null, "reflectance_percent": {"450 nm": 43, "550 nm": 53, "633 nm": 55, "650 nm": 54}, "permittivity_at_633_nm": {"ε1": 2.8, "ε2": 24}, "dip_in_reflectance": {"wavelength_nm": 440, "reflectance_percent": 43}, "interband_ε2": {"0.5 eV": 34, "0.75 eV": 24, "1 eV": 18, "1.25 eV": 25, "1.5 eV": 30, "2 eV": 23, "3 eV": 15, "5 eV": 8.7}, "colour_CIELAB": {"L*": 78, "a*": 0, "b*": 10, "C*": 10}, "sunlight_absorbed_by_an_opaque_piece_percent": 47, "daylight_through_a_10_nm_film_percent": 24, "absorption_of_a_small_sphere_in_water_um2_per_um3": {"400 to 700 nm": 14, "700 to 1350 nm": 4.4}, "mean_interband_ε2_from_800_to_2500_nm": 25}, "structure": {"cell": {"a": 6.833}, "sites": [["Y", "3c", 0, 0.5, 0.5], ["Ru", "3d", 0.5, 0, 0], ["In", "1b", 0.5, 0.5, 0.5], ["In", "8g", 0.2179, 0.2179, 0.2179]], "relaxed_in": "r²SCAN", "starting_structure": "a guess, made by putting other elements into another crystal's structure, and relaxing or resizing it with learned potentials"}, "ground_state": {"method": "r²SCAN", "program": "dft", "energy_above_hull_meV_per_atom": 11, "magnetic_order": "none"}, "notes_on_the_results": {"notes": ["The mean ε₁ first rises through zero at 0.84 eV, but with an ε₂ of 19 that is too damped to count as a plasmon. The lowest zero that is sharp, or has little loss, is the plasmon at 13.75 eV.", "Up to 8 eV, the mean ε₂ of the transitions between bands has local peaks of 30 at 1.5 eV and 17 at 3.3 eV. It is already over 1 at 0.3 eV, the lowest energy that is looked at, so no onset is given. A clear window, in which it stays under 1 just above the plasmon, is looked for only where the plasmon lies under 5 eV.", "The absorption of a small sphere of it in water has no strong, clear peak between 0.5 and 5 eV, but rises to 61 μm² per μm³ by 5 eV. The sphere's plasmon needs ε₁ near −3.5 and a small ε₂."]}, "run_times": {"this_property": ["r²SCAN single point with independent-particle optics (15 atoms, 256 k-points, 222 bands, k·p interpolation between the k-points): 92 s on 4 vCPUs (AMD EPYC)."]}}